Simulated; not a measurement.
{"formula": "Y2Pd3Zn", "space_group": "P6_3/mmc", "property": "electric field gradients and quadrupole couplings", "method": {"name": "r²SCAN", "program": "our DFT code", "known_error": "In our tests on 74 crystals, 83 quadrupole couplings of various elements lay typically 10% from the measured ones, and within 25% four times in five, though small ones can be far off."}, "notes": ["The gradients are for atoms at rest. Vzz is the tensor's principal value of largest size. A coupling is the size of eQVzz/h, for the isotope's tabulated quadrupole moment Q (Stone, IAEA, INDC(NDS)-0833, 2021).", "The gradient at Pd is what is left of large parts that cancel. In our repeats of gradients over 0.3 × 10²¹ V/m² that passed our other checks, our DFT code's and VASP's sizes differed by over a quarter at 3 of 36 sites of Pd and 12 of 55 of Pt."], "caution": "Some of these results are doubtful; see the notes after them.", "values": {"sites": {"Y": {"Vzz_1e21_V_per_m2": null}, "Pd": {"Vzz_1e21_V_per_m2": -8.53, "asymmetry": 0.79, "isotope": "105Pd", "quadrupole_coupling_size_MHz": 136, "highest_NQR_line_MHz": 37.3}, "Zn": {"Vzz_1e21_V_per_m2": -3.91, "asymmetry": 0.0, "Vzz_axis": "along c", "isotope": "67Zn", "quadrupole_coupling_size_MHz": 11.5, "highest_NQR_line_MHz": 3.46}}}, "structure": {"cell": {"a": 5.574, "c": 8.275}, "sites": [["Y", "4f", "1/3", "2/3", 0.0557], ["Pd", "6h", 0.8324, 0.6648, 0.25], ["Zn", "2a", 0, 0, 0]], "relaxed_in": "r²SCAN", "starting_structure": "a calculated one from the Alexandria database"}, "ground_state": {"method": "r²SCAN", "program": "our DFT code", "energy_above_hull_meV_per_atom": 54, "magnetic_order": "none"}, "notes_on_the_results": {"notes": ["In 10²¹ V/m², Vzz comes out as +0.21 (asymmetry 0.00) at Y. That isn't given as a value, since it changes much with the k-points.", "At Pd, a coarser mesh of k-points may change the gradient by up to a quarter, or by 0.04 × 10²¹ V/m² where it is small."]}, "run_times": {"this_property": ["Our DFT code, r²SCAN single point with electric field gradients (12 atoms, 1,152 k-points): 10 s on 16 vCPUs (AMD EPYC).", "Our DFT code, r²SCAN single point with electric field gradients (12 atoms, 486 k-points): 17 s on 4 vCPUs (AMD EPYC).", "Together these used 3.8 vCPU-minutes."]}}